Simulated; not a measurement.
{"formula": "RhF3", "space_group": "R-3c", "property": "point defect", "of": {"defect": "interstitial H"}, "method": {"name": "r²SCAN supercell at one k-point, searched from several starting structures in PBEsol, relaxed in VASP, given its energies by single points in our DFT code, corrected for its size, and set against HSE06's band edges", "program": "VASP 6.6.1 for the supercells' structures, with our DFT code for their energies, our DFT code for the band edges and the permittivity, our DFT code for the search for higher spins, and pydefect 0.10.1 for the correction", "known_error": "This sort of defect wasn't checked systematically, but donors' levels deeper than 0.1 eV were 0.4 eV from measured ones on average, and anion vacancies' 0.6 eV; formation energies were 0.5 eV off for Schottky and Frenkel pairs, nearly all in halides, and a like calculation of neutral oxygen vacancies was 0.8 eV off. All those tests but the oxygen vacancies' had VASP's energies for the supercells, and not our DFT code's. For those energies the cells weren't relaxed again in our DFT code, which would usually change the energies only slightly. A capture's relaxation and emission peak are more sensitive to that."}, "notes": ["Charges from +1 to −1 were calculated, in a supercell of 64 atoms whose images lie 9.8 Å apart. There, at one mean-value k-point, away from Γ, VASP relaxed eleven defect structures with PBEsol, and then, with r²SCAN, the best at each charge that the defect held. A relaxation stops, often at its first step in the second functional, once it is predicted to gain under 4 meV more in the first or 8 meV in the second, and that gain is counted. One that runs out of steps may have up to 50 meV left. The size correction (after Kumagai and Oba) uses a static permittivity of 6.4 to 7.3 by axis.", "The remaining notes are on the crystal's structure and ground state.", "In our tests on compounds of Rh, Ir, Pd, Pt or Au with oxygen or a halogen, the gap in r²SCAN was typically 30 to 50% narrower than HSE06's, which may itself be too wide."], "structure": {"cell": {"a": 4.884, "c": 13.603}, "sites": [["Rh", "6b", 0, 0, 0], ["F", "18e", 0.3344, 0, 0.25]], "relaxed_in": "r²SCAN", "starting_structure": "a measured one from the Crystallography Open Database"}, "values": {"host_band_gap_eV": 3.15, "stable_charges": [1, 0, -1], "transition_levels": [{"charges": "+1/0", "above_valence_band_eV": 2.13, "below_conduction_band_eV": 1.01}, {"charges": "0/-1", "above_valence_band_eV": 2.65, "below_conduction_band_eV": 0.49}], "formation_energy_with_fermi_level_at_valence_band_top_eV": {"+1": -0.35, "0": 1.78, "-1": 4.43}, "formation_energy_with_fermi_level_in_mid_gap_eV": 1.22, "growth_for_these_energies": {"favours_the_defect": "most", "chemical_potentials_from_elements_at_0_K_eV": {"H": -0.88}, "in_equilibrium_with": ["elemental Rh", "solid HF from our own calculations"]}, "unpaired_electrons": {"+1": 0, "0": 1, "-1": 2}, "capture_of_a_carrier": {"charge_before": 0, "captures": "hole", "zero_phonon_line_eV": 2.13, "relaxation_energy_eV": 0.13, "mean_phonon_energy_meV": null, "huang_rhys_factor": null, "classical_barrier_to_nonradiative_capture_eV": null, "emission_peak_if_radiative_eV": 2.0, "emission_width_at_300_K_eV": 0.2}}, "ground_state": {"method": "r²SCAN", "program": "our DFT code", "energy_above_hull_meV_per_atom": 0, "magnetic_order": "none"}, "notes_on_the_results": {"notes": ["Aligned by the mean electrostatic potential, HSE06's valence-band top lies 1.29 eV below r²SCAN's, and its conduction-band bottom 0.55 eV above r²SCAN's, whose gap is 1.31 eV with the supercell's settings. Unless it is said below, a deep level stays put while those edges move, so its depth changes by that edge's shift.", "The formation energies and levels are from single points in our DFT code with r²SCAN, at the same k-point, on the structures that VASP relaxed: the perfect cell's and the defect's at charges of +1, 0 and −1. The elements' energies are our DFT code's too, as the chemical potentials are. The structures, the spins, the orbitals that decide which states count and the relaxation that follows a capture are VASP's. So are r²SCAN's own gap and band edges above.", "At a charge of +1, it has 2 F at 1.15 Å. At a charge of 0, with one unpaired electron and 85% of the atoms' spin on four Rh, it has 2 F at 1.16 Å. At a charge of −1, with two unpaired electrons and 71% of the atoms' spin on two Rh, it has 2 F at 1.12 to 1.18 Å.", "From H₂ gas at 1000 K and 1 bar, whatever else that would form, H⁺ costs −0.52 eV with the Fermi level at the valence-band top.", "Where a closed shell's last filled and first empty orbitals lay close in energy and were at least partly localised, our DFT code relaxed it in r²SCAN both without spin and as a triplet. For the charge of −1, where they lay 0.63 eV apart, the triplet was then relaxed in VASP too, and there it lies 0.53 eV lower than the closed shell, and so takes its place. No state with opposed spins and no net moment was sought.", "At a charge of 0 the defect can capture a hole from the valence-band top, which frees 2.13 eV. The atoms then move, and give 0.13 eV to phonons, so the emission peaks at 2.00 eV. Of that relaxation, 0.06 eV is the correction for the cell's size, mostly for the ions' polarisation beyond it. The motion and its forces are only those within the cell. They relax too little within the cell for the phonons' energy to be told from noise, but by a classical estimate the band is 0.20 eV wide at half its height at 300 K. As it came, that energy is 60 meV, for a Huang–Rhys factor of 2.2, which is only for information. The two states' parabolas cross 7.5 eV up, which is the classical barrier to capture without light. Any error in HSE06's gap passes into these energies. The atoms' path between the two charges isn't known, so the phonons' energy, the Huang–Rhys factor and the barrier can't be trusted. With so little relaxation the barrier can't be told from noise either. In our tests in GaN, this method's emission peaks were 0.15 to 0.9 eV too low.", "H is bonded at −1 as it is at +1, so it isn't a hydride there, and the two electrons are on the host.", "F₂ and H₂ are taken as no richer than at 1000 K and 1 bar, and all else is at 0 K. Steam and hydrogen's other gaseous compounds are counted only as solids at 0 K, so in a crystal that hydrogen reduces easily the true formation energy is higher. With the Fermi level less than 0.35 eV above the valence-band top its energy is below zero, so it would form until it had pushed the Fermi level back.", "The level (0/−1) lies inside r²SCAN's own conduction band, and would leave the gap if it moved with that edge to HSE06's. Each charge's spin was chosen at a k-point that splits degenerate levels, and in PBEsol unless another came close there or a triplet was run as above, so a higher one may be the true one. Only the nearest neighbours are listed, so longer bonds may be left out. In such a compound of Rh, HSE06's gap may be too wide as well as too narrow, and the levels' depths err with it. The edges' error also passes into the formation energies of charged states, and of those with a shallow or localised carrier."]}, "run_times": {"this_property": ["Our DFT code, r²SCAN single point, 5 runs: from 7 s (8 atoms, 100 k-points) to 76 s (65 atoms, 1 k-point, spin-polarised) on 4 vCPUs, summing to 3.6 min.", "Our DFT code, HSE06 single point with band energies (8 atoms, 196 k-points, bands at 3 k-points): 42 s on 16 vCPUs (AMD EPYC).", "Our DFT code, r²SCAN single point with band energies (8 atoms, 6×6×6 k-mesh, bands at 4 k-points): 7 s on 4 vCPUs (AMD EPYC).", "Our DFT code, r²SCAN DFPT Γ-point phonons, permittivity and Born charges with their ground state (8 atoms, 196 k-points, further k-points of its own for the field's response): 19 s on 16 vCPUs (AMD EPYC).", "pydefect, finite-size charge corrections, 15 runs: 2 to 3 s each on 4 vCPUs, summing to 31 s.", "Our DFT code, r²SCAN relaxation of a supercell's atoms, to compare its spins, 2 runs (65 atoms, 1 k-point): 47 s (3 steps) and 14 min (spin-polarised, 19 steps) on 4 vCPUs (Intel Xeon).", "Its runs, timed or not, include those on the perfect crystal, and any on an element, but not those behind its hull of competing phases."]}}